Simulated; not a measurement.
{"formula": "La2PdGa12", "space_group": "P4/nbm", "property": "plasma frequency and Fermi velocity", "method": {"name": "r²SCAN", "program": "The DFT code and BoltzTraP2 26.3.1", "known_error": "In our tests on 28 metals, its plasma frequencies missed the measured ones by 13% in the median and were mostly too high, most of all in the magnets Fe and FeSn, at 1.7 and 2.6 times the measured."}, "notes": ["BoltzTraP2 interpolated the bands from 1632 irreducible k-points. The sums over the Fermi surface are at 300 K, without spin–orbit coupling. The plasma frequency is Drude's, unscreened. All electrons are taken to have one mean free path λ, which isn't calculated. Correlations that make electrons heavier are left out."], "values": {"plasma_frequency_eV": 3.83, "rms_fermi_velocity_1e5_m_per_s": 6.69, "resistivity_times_mean_free_path_1e-16_ohm_m2": 25.6, "lowest_plasma_frequency_eV": 2.25, "highest_plasma_frequency_eV": 4.42, "resistivity_times_mean_free_path_along_best_axis_1e-16_ohm_m2": 20.0, "resistivity_times_mean_free_path_along_worst_axis_1e-16_ohm_m2": 58.5}, "structure": {"origin_choice": 2, "cell": {"a": 6.149, "c": 15.528}, "sites": [["La", "4h", 0.75, 0.25, 0.2455], ["Pd", "2c", 0.75, 0.25, 0], ["Ga", "4g", 0.25, 0.25, 0.1815], ["Ga", "4g", 0.25, 0.25, 0.3401], ["Ga", "8m", 0.0002, 0.9998, 0.087], ["Ga", "8m", 0.0575, 0.9425, 0.5733]], "relaxed_in": "r²SCAN", "starting_structure": "a measured one from the Crystallography Open Database"}, "ground_state": {"method": "r²SCAN", "program": "dft", "energy_above_hull_meV_per_atom": 7, "magnetic_order": "none"}, "notes_on_the_results": {"notes": ["The plasma frequency is 4.42 eV in the ab plane and 2.25 along c, with a root mean square of 3.83. On their own k-mesh, these sums have 0.25 states per eV and atom at the Fermi level.", "The resistivity times λ is 20.0 × 10⁻¹⁶ Ω m² in the ab plane and 58.5 along c, with a harmonic mean of 25.6."]}, "run_times": {"this_property": ["r²SCAN single point with band energies, 12 runs (30 atoms, 100 k-points): from 25 s (bands at 24 k-points) to 5.8 min (bands at 816 k-points) on 16 vCPUs (AMD EPYC), summing to 30 min.", "BoltzTraP2, band interpolation and Boltzmann transport, 6 runs (30 atoms): from 6 s (16 bands, 24 irreducible k-points) to 24 s (16 bands, 1,632 irreducible k-points) on 4 vCPUs (AMD EPYC), summing to 59 s.", "Together these used 7.9 vCPU-hours."]}}